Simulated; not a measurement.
{"formula": "Pb2InTaO6", "space_group": "C2/m", "property": "relaxed structure and formation energy", "method": {"name": "r²SCAN", "program": "dft", "known_error": "On oxides and halides in our tests, it missed measured formation enthalpies by 0.07 eV per atom and volumes by 1% on average. Its competing phases and elements may have used any of our builds. Put on one zero, their energies agreed within 0.13 meV per atom in nine of ten, but about one magnetic run in fifty ended in another state."}, "notes": ["A learned potential took the relaxation's first steps, and DFT finished it. No distortion of lower symmetry was looked for, except any that an order of spins or orbitals brings, so the crystal may be unstable against one.", "The values with spin–orbit coupling rest on a further run, with no atom moved. All the others leave it out. In our tests on four compounds of Pb, formation energies lay 0.12 eV per atom below measured enthalpies on average without the coupling, and 0.03 below with it.", "The hull is built from a list of measured and predicted phases of these elements, in the same method. Most of those were relaxed by a learned potential and then loosely by DFT, which in a few left the potential's cell as it was.", "In our tests the cohesive energies of 22 transition metals missed by 0.4 eV per atom on average, and a compound carries its elements' errors in proportion.", "Without spin–orbit coupling, which lowers free atoms of Tl, Pb, Bi and Po, the cohesive energy is too high.", "A label such as O1 counts that element's sites, in the structure's order.", "The formation energy is relative to fcc Pb, tetragonal In, bcc Ta and O₂ molecules.", "Our list of phases has no other structure of this formula, so none was compared.", "The gap in r²SCAN is typically 20 to 30% too narrow, by our tests.", "With spin–orbit coupling a gap in r²SCAN is usually too narrow, so it needn't be nearer the real one than the gap without."], "values": {"formation_energy_eV_per_atom": -2.071, "energy_above_hull_meV_per_atom": 38, "cohesive_energy_eV_per_atom": 5.37, "band_gap_eV": 2.73, "gap_is_direct": false, "least_direct_gap_eV": 2.82, "density_g_per_cm3": 9.79, "volume_Å3_per_atom": 13.68, "magnetic_order": "none", "formation_energy_with_spin_orbit_eV_per_atom": -2.001, "band_gap_with_spin_orbit_eV": 2.43, "least_direct_gap_with_spin_orbit_eV": 2.53, "dimensions_of_bonding": 3, "is_polar": false, "nearest_neighbours_Å": {"Ta–O": 1.98, "In–O": 2.16, "Pb–O": 2.58}, "neighbours": {"Pb": "7 O (2 at 2.58, 3 at 2.61 and 2 at 2.94 Å) [5 more O at 3.15 to 3.24 Å]", "In": "6 O (2 at 2.16 and 4 at 2.17 Å) [InO₆ octahedron, angles 87 to 93°]", "Ta": "6 O (2 at 1.98 and 4 at 2.00 Å) [TaO₆ octahedron]", "O1": "1 Ta at 1.98 Å, 1 In at 2.16 Å (Ta–O–In 157°) and 3 Pb (1 at 2.61 and 2 at 2.94 Å)", "O2": "1 Ta at 2.00 Å, 1 In at 2.17 Å (Ta–O–In 160°) and 2 Pb at 2.58 and 2.61 Å"}, "shortest_distances_of_other_pairs_Å": {"Pb–Ta": 3.46, "Pb–In": 3.48, "Pb–Pb": 3.97}, "lowest_mixture_of_other_formulas": [{"formula": "Pb14Ta10O39", "space_group": "Amm2", "share_of_atoms": 0.63, "formation_energy_eV_per_atom": -2.374, "structure_is_by_analogy": true}, {"formula": "In2O3", "space_group": "Ia-3", "share_of_atoms": 0.25, "formation_energy_eV_per_atom": -1.851, "structure_is_from": "the Materials Project"}, {"formula": "PbO", "space_group": "P4/nmm", "share_of_atoms": 0.12, "formation_energy_eV_per_atom": -1.248, "structure_is_from": "the Materials Project"}], "energy_above_that_mixture_meV_per_atom": 38}, "structure": {"cell": {"a": 9.931, "b": 5.778, "c": 5.846, "beta": 125.37}, "sites": [["Pb", "4i", 0.2479, 0, 0.7306], ["In", "2a", 0, 0, 0], ["Ta", "2d", 0, 0.5, 0.5], ["O", "4i", 0.2618, 0, 0.1909], ["O", "8j", 0.0435, 0.2573, 0.3063]], "relaxed_in": "r²SCAN", "before_relaxation": {"source": "a calculated one, made by putting other elements into a structure from the Materials Project or the Crystallography Open Database and relaxing it with the learned potential PET-OMat", "space_group": "C2/m", "cell": {"a": 10.052, "b": 5.845, "c": 5.879, "beta": 125.36}, "sites": [["Pb", "4i", 0.2487, 0, 0.7317], ["In", "2a", 0, 0, 0], ["Ta", "2d", 0, 0.5, 0.5], ["O", "4i", 0.2624, 0, 0.1878], ["O", "8j", 0.0445, 0.2584, 0.3075]]}}, "notes_on_the_results": {"notes": ["Through its 7 O, Pb shares edges with 4 Pb, 3 In and 3 Ta, and corners with 2 Pb, 1 In and 1 Ta. Through its 6 O, In shares edges with 6 Pb, and corners with 2 Pb and 6 Ta. Through its 6 O, Ta shares edges with 6 Pb, and corners with 2 Pb and 6 In.", "No moments survive from a start with parallel spins.", "The band gap is indirect, from the zone-boundary point k = (0.5, 0.5, −0.5) to the zone-boundary point k = (1, 0, 0). The least direct gap lies at the zone-boundary point k = (1, 0, 0). Here k is in the reciprocal axes of the conventional cell."]}, "run_times": {"relaxation_and_ground_state": ["The learned potential PET-MAD, first guess at the structure, which DFT may not use (10 atoms): 13 s on 4 vCPUs (AMD EPYC).", "r²SCAN single point, 3 runs (10 atoms): from 5 s (48 k-points) to 19 s (300 k-points) on 4 vCPUs, summing to 35 s.", "r²SCAN relaxation (10 atoms, 4×4×4 k-mesh, 5 steps): 7 s on 4 vCPUs (Intel Xeon 6975P-C).", "r²SCAN single point with band energies, 3 runs (10 atoms, 4×4×4 k-mesh): from 4 s (bands at 46 k-points) to 8 s (bands at 15 k-points) on 4 vCPUs, summing to 20 s.", "r²SCAN+SOC single point with band energies (10 atoms, 48 k-points, bands at 10 k-points): 34 s on 4 vCPUs (AMD EPYC 7R13).", "r²SCAN+SOC single point with band energies (10 atoms, 48 k-points, with a search for the band edges over many further k-points): 3 s on one H100 GPU.", "Together these used 7.3 vCPU-minutes and 3 s of an H100."]}}